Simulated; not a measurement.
{"what": "Modifying a surface, as before an etch: added HBr, on bare α-quartz SiO₂(0001), closed by siloxane bridges", "coverage": "5 HBr molecules in the cell, which is 3.5 per nm², or 5/7 for each (1×1) cell of the unreconstructed face", "series": "The coverage changes, through 1, 2, 4, 5, 7 and 10 in the cell.", "method": "Plane-wave PAW DFT in our DFT code, with a smooth cutoff centred on 570 eV, a Γ-centred 2×2 mesh, a dipole correction, and Gaussian smearing of 0.02 eV, extrapolated to zero. Slabs and gases were relaxed in r²SCAN+rVV10. RPBE, rev-vdW-DF2 and HSE06 are single points on the r²SCAN+rVV10 structures and lattice, and of those only rev-vdW-DF2 has dispersion. The cell keeps the untreated lattice, so a modified layer can be strained. Energies have no zero-point, thermal or spin–orbit terms, and none is a barrier. Each slab's energy had a search for lower electronic states, spin-polarised ones included (a lighter one in HSE06). Each gas is the lowest of a few shapes, in each functional's own lowest spin, which needn't be the measured ground state.", "starting_surface": "H₁₄O₇₇Si₃₅, over 143.6 Å². The slab was cut from the bulk crystal, with five planes of Si. Its lowest layers are held at the bulk's places, and their cut bonds are capped with OH. Its top was annealed with the learned potential PET-MAD-S 1.6, and r²SCAN+rVV10 then chose among several forms. Its highest filled level lies at its back.", "search": "Basin hopping with short anneals, on the learned potentials PET-MAD-XS and PET-MAD-S (1.6), which have no spin, tried 7,449 structures, with the added atoms on the surface, in its bonds and beneath it. From the lowest, 200 more were tried on another learned potential. The lowest structures at a neighbouring coverage (after a further search) and with other added elements were also tried here, first on a learned potential. The surface's own atoms could move, but none was added or lost. A structure didn't count if a molecule had come off (but for a hydride that hydrogen bonds hold), if two like added atoms had bonded, if one lay among the held atoms, or if it stood over 6 Å above the starting top. DFT calculated 20 of them and relaxed 13, with PET-MAD-S choosing the optimiser's steps. The lowest in this cell needn't be the real surface's form, nor one that it can reach.", "known_errors": "This surface's values haven't been checked against measurements. On elemental metals, r²SCAN+rVV10 overbound 14 measured adatoms by a mean 12% of their bonds (0.41 eV), and RPBE erred by 5%. Against nine measured enthalpies of reactions among main-group gases, the bare electronic energies were off by a mean 2% (0.16 eV) in r²SCAN+rVV10, 8% in RPBE, 5% in rev-vdW-DF2 and 2% in HSE06. Against four of tungsten's fluorides, which also lack spin–orbit coupling, r²SCAN+rVV10 overbound by a mean 7% (0.9 eV). Removal energies haven't been checked against measurements, and aren't etch rates. They can jump by several eV between coverages, with how well the hole heals. Of about 1,600 whose remaining atoms another calculation also reached, a fifth were over 10% lower with the rest in its lowest known form. RPBE's removal energies can be far below the others'. In one test each on Si, TiN and HfO₂, relaxing the slabs in RPBE at its own volume raised them by 1, 5 and 19% (up to 0.65 eV), which closed under a fifth of that difference. A second search, twice as hard and from another seed, ended over 0.05 eV a cell above or below the first in 3 of 78 plain overlayers, and in 33 of 76 rebuilt layers. Those 33 differed by a median 3% of the mean reaction energy (0.04 eV), and four by over 10%. On the same structures and one k-point, VASP differed from our DFT code by a mean 0.7% in both 173 reaction energies (0.01 eV) and 100 removal energies (0.03 eV). Lower structures can still have been missed. A rebuilt layer's shift of levels depends on the structure that its search ended in, which all the methods share. In 76 such layers a second search moved it by a mean 22% (0.24 eV) in r²SCAN+rVV10, and by up to 2 eV, with a change of sign. It moved 78 plain overlayers' shifts by a mean 4%, and seven of those by 0.05 to 0.5 eV.", "lowest_structure_in_r²SCAN+rVV10": "Back bonds broken in the cell: 20. Added atoms that lie beneath a neighbour, other than H on N, O or a halogen: 0. Atoms other than H, N, O, S and halogens that lie over 1.2 Å from the starting places that they best match: 14 Si (up to 3.0 Å). With so many moved, another matching of the atoms could give far fewer broken and new bonds. Still whole: 0 of the 5 HBr. New bonds among the surface's own atoms: 15 Si–O.", "reaction_energies_eV (negative is downhill)": [{"reaction": "HBr(g) → HBr(surface, split or whole)", "mean_from_the_starting_surface": {"r²SCAN+rVV10": -0.7, "RPBE": -0.43, "rev-vdW-DF2": -0.72, "HSE06": -0.45}, "methods_on_its_sign": "they agree", "mean_from_4_to_5_in_the_cell": {"r²SCAN+rVV10": -0.74, "RPBE": -0.22, "rev-vdW-DF2": -0.83, "HSE06": -0.16}}], "taking_off_an_atom": {"about": "The energy to take one atom of the surface into the gas, alone or with ligands from within 5 Å. PET-MAD-S ranked up to 12 unlike atoms that have enough within that reach, mostly with only their own and the nearest others, and DFT relaxed what the easiest of those left behind. That had no further search, so each value is an upper bound on its reaction's energy in this cell. A lone atom was taken from a modified site. Bonds and moves are net changes, since a like atom can drop into the hole. Only these products were tried.", "from_this_surface": [{"leaves_as": "H₂O(g)", "its_unpaired_electrons_in_r²SCAN+rVV10": 0, "energy_eV": {"r²SCAN+rVV10": 1.59, "RPBE": 0.76, "rev-vdW-DF2": 1.38, "HSE06": 1.25}, "methods_on_the_sign": "they agree", "bonds_cut": {"Si–O": 1, "O–H": 1}, "net_bonds_gained_by_the_rest": {"Si–O": 1}, "its_ligands": "It had 1 of its 2 ligands, and took 1 from other atoms.", "atoms_tried": 12, "largest_move_of_the_rest_Å": 1.31}]}, "the_modified_layer": {"about": "All in r²SCAN+rVV10, as means over each group. For the surface's own atoms, two numbers are the values before and after the modification. Bonds are judged by distance. A back bond joins two of the starting surface's atoms, other than H and terminal groups, and counts as broken once it's 25% longer or another atom has gone into it. ICOHP (more negative for a stronger covalent bond, and not a bond energy) and the bond order ICOBI come from our DFT code's own, still provisional projection, and compare only between bonds of the same elements. Bader's charges are left out where their basins are in doubt. Löwdin's depend on the projection, and show only trends.", "added_atoms": [{"atoms": "5 Br, bonded to 1 Si", "height_over_those_Å": 1.93, "Bader_charge_e": -0.73, "Löwdin_charge_e": -0.2, "Br–Si": {"length_Å": 2.206, "range_Å": [2.19, 2.24], "ICOHP_eV": -7.14, "ICOBI": 0.9}}, {"atoms": "5 H, bonded to 1 O", "height_over_those_Å": 0.53, "Bader_charge_e": 0.62, "Löwdin_charge_e": 0.42, "H–O": {"length_Å": 0.965, "ICOHP_eV": -9.1, "ICOBI": 0.77}}], "lowest_and_highest_added_atom_over_the_starting_top_Å": [1.24, 2.52], "mean_distance_to_the_nearest_like_added_atom_Å": {"Br": 4.55, "H": 3.46}, "the_surface's_atoms": [{"atoms": "3 O, bonded to 1 H of the added atoms", "rise_Å": 0.91, "Bader_charge_e": [-1.67, -1.47], "change_of_Löwdin_charge_e": 0.04, "back_bonds_an_atom": {"before": 2.0, "kept": 1.0, "broken": 1.0}, "kept_back_bonds": {"to": "Si", "length_Å": [1.609, 1.608], "ICOHP_eV": [-9.07, -9.18], "ICOBI": [0.752, 0.823]}}, {"atoms": "2 lifted O, bonded to 1 H of the added atoms", "rise_Å": 1.7, "Bader_charge_e": [-1.67, -1.44], "change_of_Löwdin_charge_e": 0.04, "back_bonds_an_atom": {"before": 2.0, "kept": 1.0, "broken": 1.0}, "kept_back_bonds": {"to": "Si", "length_Å": [1.606, 1.627], "ICOHP_eV": [-9.14, -9.04], "ICOBI": [0.762, 0.786]}}, {"atoms": "5 Si, bonded to 1 Br of the added atoms", "rise_Å": 0.91, "Bader_charge_e": [3.35, 3.25], "change_of_Löwdin_charge_e": -0.2, "back_bonds_an_atom": {"before": 4.0, "kept": 1.8, "broken": 2.2, "new": {"O": 1.2}}, "kept_back_bonds": {"to": "O", "length_Å": [1.607, 1.617], "ICOHP_eV": [-9.13, -8.86], "ICOBI": [0.759, 0.775]}}], "broken_back_bonds_in_the_cell": 20}, "levels_eV": {"about": "The edges are the highest filled and lowest empty levels on the mesh, from the vacuum over the top face. The whole slab's are often states of its untreated back, so the upper half's take only levels with a third or more of their weight above about the starting slab's middle, and can jump by 1 eV or more as a level crosses that share. They are a thin slab's, which may be surface states, and aren't the bulk's ionisation energy or electron affinity.", "edges": {"r²SCAN+rVV10": {"before": {"whole_slab": [-8.75, -2.26], "upper_half": [-8.84, -1.56]}, "after": {"whole_slab": [-7.52, -1.72], "upper_half": [-7.53, -1.72]}}, "HSE06": {"before": {"whole_slab": [-9.69, -1.99], "upper_half": [-9.74, -1.36]}, "after": {"whole_slab": [-8.11, -1.48], "upper_half": [-8.11, -1.48]}}}, "rise_of_the_vacuum_level_over_the_held_atoms'_potential": {"r²SCAN+rVV10": -0.59, "RPBE": -0.54, "rev-vdW-DF2": -0.62, "HSE06": -0.62}}, "other_structures": {"others_that_r²SCAN+rVV10_relaxed_to_within_0.01_to_0.2_eV_a_cell": 3}, "structure": {"about": "Relaxed in r²SCAN+rVV10, in Cartesian Å, and without its 63 deepest atoms.", "cell": [[12.878, 0.0, 0.0], [-6.439, 11.153, 0.0], [0.0, 0.0, 27.0]], "added": ["H -3.22 6.56 12.45", "Br 4.85 7.24 12.20", "Br 0.82 4.48 12.20", "Br 10.30 0.84 12.18", "Br -4.56 10.44 12.13", "Br -0.50 9.29 12.00", "H 5.61 3.85 11.88", "H 7.86 1.12 11.32", "H 0.95 6.60 11.25", "H 3.54 2.61 11.17"], "others": ["O 9.36 6.01 11.72", "O 5.30 3.05 11.46", "O 7.02 1.03 10.86", "O 2.67 2.42 10.77", "O 1.33 7.21 10.61", "Si 1.80 3.70 10.34", "Si 6.24 2.34 10.31", "O 4.63 9.69 10.27", "Si 0.62 8.60 10.23", "Si -3.36 6.60 10.23", "O -3.64 8.21 10.23", "Si 4.89 8.08 10.18", "Si 10.87 0.15 10.16", "Si -3.89 9.81 10.14", "O 7.31 3.43 9.77", "O 1.79 9.58 9.74", "O 2.75 4.86 9.72", "O 12.08 1.08 9.65", "O -2.68 10.77 9.64", "O -1.86 6.45 9.63", "O 6.37 7.93 9.54", "O 0.60 3.30 9.34", "O 8.59 5.68 9.26", "O 3.93 7.21 9.22", "O 5.18 1.83 9.21", "O 9.67 0.46 9.12", "O -5.06 10.07 9.05", "O -0.39 8.52 8.96", "Si -0.40 2.27 8.60", "Si 7.86 4.40 8.60", "Si 3.18 5.91 8.58", "Si 4.14 0.78 8.57", "Si 2.21 10.51 8.50", "Si -1.37 7.37 8.39", "Si 6.88 8.95 8.37", "O -1.65 3.10 7.99", "O 2.88 1.58 7.93", "O 7.40 0.10 7.83", "O 1.89 6.49 7.81", "O 6.60 4.96 7.78", "O 5.60 9.69 7.73", "O -2.64 8.09 7.70", "O 8.75 3.51 7.57", "O 4.06 5.09 7.48", "O 2.99 9.66 7.35", "O 0.33 1.62 7.33", "O 4.84 0.06 7.29", "O -0.66 6.47 7.27", "O 7.64 8.12 7.23", "Si 10.11 3.09 6.81", "Si 1.80 1.45 6.73", "Si 5.43 4.71 6.72", "Si -0.14 11.02 6.67", "Si 4.43 9.43 6.65", "Si 0.81 6.25 6.65", "Si -3.78 7.85 6.60", "O -4.62 11.11 6.11", "O 5.46 3.20 6.10", "O 10.07 1.62 6.10", "O -0.06 9.52 6.09", "O 0.86 4.75 6.09", "O 4.50 7.93 6.09", "O 9.10 6.34 6.07"]}, "run_times": ["r²SCAN+rVV10 relaxation of the starting surface in our DFT code, with other functionals' single points (126 atoms): 661 s on 16 vCPUs (AMD EPYC).", "r²SCAN+rVV10 relaxations of a gas in our DFT code, with other functionals' single points, 2 runs (2 to 3 atoms): 320 to 800 s each on 8 vCPUs (AMD EPYC).", "relaxations with the treatment undone, on the learned potential PET-MAD-S (1.6): 37 s on 16 vCPUs (AMD EPYC 9755).", "HSE06 single points in our DFT code, from r²SCAN+rVV10's states, 2 runs (126 to 136 atoms): 1,270 to 3,524 s each on 32 vCPUs (Intel Xeon).", "basin hopping on the learned potentials PET-MAD-XS and PET-MAD-S (1.6), 4 runs (136 atoms): 1,995 to 3,948 s each on 16 vCPUs (AMD EPYC, Intel Xeon).", "random changes to structures, with no calculation: 8 s on 4 vCPUs (Intel Xeon).", "relaxations with a learned potential, and not DFT, 3 runs (136 atoms): 2 to 32 s each on one shared H100.", "r²SCAN+rVV10 relaxations of a coverage's candidates in our DFT code, with other functionals' single points (136 atoms): 3,335 s on 16 vCPUs (Intel Xeon 6975P-C).", "r²SCAN+rVV10 relaxations of the surfaces that products leave behind, in our DFT code, with other functionals' single points (133 atoms): 1,155 s on 16 vCPUs (Intel Xeon)."]}